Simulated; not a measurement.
{"formula": "Ba2SrTeO6", "space_group": "Fm-3m", "property": "effective masses", "method": {"name": "r²SCAN without spin–orbit coupling or phonons, as the bare bands' conductivity masses, averaged over each edge's carriers at 300 K", "program": "The DFT code and BoltzTraP2 26.3.1", "known_error": "In our tests against HSE06 with spin–orbit coupling, r²SCAN's mean masses were 8% off for the electrons of 12 semiconductors and 13% off for the holes of nine, which were mostly too light."}, "notes": ["The distance to the next band is the least at one k-point, among the states within 0.1 eV of the edge.", "The remaining notes are on the crystal's structure and ground state.", "The gap in r²SCAN is typically 20 to 30% too narrow, by our tests."], "caution": "The crystal's structure or ground state is in some doubt; see the notes after the results.", "values": {"electron_mass_mₑ": 0.45, "electron_density_of_states_mass_mₑ": 0.44, "effective_density_of_conduction_states_at_300_K_per_cm3": 7.3e+18, "conduction_bottom_at": "Γ", "distance_to_the_next_conduction_band_eV": 0.72, "hole_mass_mₑ": 2.8, "hole_density_of_states_mass_mₑ": 8.7, "effective_density_of_valence_states_at_300_K_per_cm3": 6.4e+20, "valence_top_at": "Γ", "distance_to_the_next_valence_band_eV": 0.0}, "structure": {"cell": {"a": 8.605}, "sites": [["Ba", "8c", 0.25, 0.25, 0.25], ["Sr", "4a", 0, 0, 0], ["Te", "4b", 0.5, 0.5, 0.5], ["O", "24e", 0.2761, 0, 0]], "relaxed_in": "r²SCAN", "starting_structure": "a calculated one from the Open Quantum Materials Database"}, "ground_state": {"method": "r²SCAN", "program": "dft", "energy_above_hull_meV_per_atom": 8, "magnetic_order": "none"}, "notes_on_the_results": {"notes": ["Three bands meet at the valence top, to within 5 meV.", "The remaining notes are on the crystal's structure and ground state.", "The crystal lies 8 meV per atom above another structure of this formula, one from the Materials Project in space group R-3."]}, "run_times": {"this_property": ["r²SCAN single point with band energies, 4 runs (10 atoms, 4×4×4 k-mesh): from 6 s (bands at 20 k-points) to 12 s (bands at 108 k-points) on 4 vCPUs (AMD EPYC), summing to 33 s.", "r²SCAN single point with band energies, 2 runs (10 atoms, 4×4×4 k-mesh, bands at 320 k-points): 8 s each on 16 vCPUs (AMD EPYC).", "BoltzTraP2, band interpolation and Boltzmann transport (10 atoms, 4 bands, 216 irreducible k-points): 12 s on 4 vCPUs (AMD EPYC).", "Together these used 7.3 vCPU-minutes."]}}